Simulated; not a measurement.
{"formula": "Pb3Cu3(PO4)4", "space_group": "C2/c", "property": "magnetic ground state among collinear orders", "method": {"name": "r²SCAN+U (U = 3 eV on Cu)", "program": "dft", "known_error": "It can choose the wrong order, or give one to a crystal that really has none, and on three antiferromagnets of divalent Cu in our tests, r²SCAN with a U made the strongest coupling 1.3 to 1.9 times the measured one. Its competing phases and elements may have used any of our builds. Put on one zero, their energies agreed within 0.13 meV per atom in nine of ten, but about one magnetic run in fifty ended in another state."}, "notes": ["The moments are spins alone, and a site's is that within a sphere whose radius is about 0.4 of its atom's shortest bond.", "A label such as Cu1 counts that element's sites, in the structure's order.", "The values with spin–orbit coupling rest on a further run, with no atom moved and the spins started along c. All the others leave it out.", "In our tests on ten oxides and oxychlorides of divalent Cu, the gap in r²SCAN with a U missed measured ones by 0.4 eV on average, and was from 1.0 too narrow to 0.4 too wide.", "Where Cu is beyond divalent, the gap and the moments can be false: r²SCAN with a U gave both to LaCuO₃, whose films are paramagnetic metals (Wang et al., arXiv:2504.07369, 2025)."], "caution": "Some of these results are doubtful; see the notes after them.", "structure": {"cell": {"a": 17.749, "b": 4.936, "c": 17.917, "beta": 115.89}, "sites": [["Pb", "4e", 0, 0.2125, 0.25], ["Pb", "8f", 0.1076, 0.1944, 0.0946], ["Cu", "4c", 0.25, 0.25, 0], ["Cu", "8f", 0.2237, 0.2235, 0.3519], ["P", "8f", 0.1352, 0.244, 0.4702], ["P", "8f", 0.1517, 0.2729, 0.7387], ["O", "8f", 0.0541, 0.167, 0.4737], ["O", "8f", 0.0671, 0.1292, 0.7098], ["O", "8f", 0.1328, 0.1824, 0.3849], ["O", "8f", 0.1414, 0.4181, 0.2425], ["O", "8f", 0.1558, 0.4553, 0.9946], ["O", "8f", 0.1788, 0.2128, 0.6677], ["O", "8f", 0.2072, 0.0666, 0.5367], ["O", "8f", 0.2186, 0.1731, 0.8228]], "relaxed_in": "r²SCAN+U (U = 3 eV on Cu)", "starting_structure": "a calculated one from the Materials Project"}, "values": {"magnetic_order": "ferrimagnetic", "kind_of_order_is_decided_in_this_method": false, "net_moment_μB_per_formula_unit": 1.0, "magnetisation_T": 0.033, "site_moments_μB": {"Cu1": -0.72, "Cu2": 0.75, "O3": 0.04, "O5": -0.05, "O6": 0.05, "O8": 0.03}, "with_spin_orbit": {"sizes_of_spin_moments_μB": {"Cu": 0.74}, "net_spin_moment_μB_per_formula_unit": 1.0}, "without_it_on_the_same_k_points": {"sizes_of_spin_moments_μB": {"Cu": 0.74}, "net_spin_moment_μB_per_formula_unit": 1.0}, "list_of_orders": [{"order": "spins opposed in all of the Cu1–Cu2 pairs at 3.41 Å, all at 3.60 Å, none of the Cu2–Cu2 pairs at 4.82 Å and all at 7.15 Å", "energy_meV_per_magnetic_atom": -4.1}, {"order": "the ground state's order (spins opposed in all of the Cu1–Cu2 pairs at 3.41 Å, all at 3.60 Å, none of the Cu2–Cu2 pairs at 4.82 Å and none at 7.15 Å)", "energy_meV_per_magnetic_atom": -4.1}, {"order": "spins opposed in all of the Cu1–Cu2 pairs at 3.41 Å, all at 3.60 Å, all of the Cu2–Cu2 pairs at 4.82 Å and all at 7.15 Å", "energy_meV_per_magnetic_atom": -3.9}, {"order": "parallel spins", "energy_meV_per_magnetic_atom": 0}]}, "ground_state": {"method": "r²SCAN+U", "program": "dft", "energy_above_hull_meV_per_atom": 0}, "notes_on_the_results": {"notes": ["By their coarse meshes of k-points, the list's energies can be several meV off.", "The magnetic order is undecided, since the lowest states are too close to rank with confidence. One of them has opposed spins and no net moment, and the values are for another. Spins are opposed in all of the Cu1–Cu2 pairs at 3.41 Å and in all at 3.60 Å.", "This is the lowest state found from 21 collinear starts. The list's distances and energies, per Cu, are from rougher runs with fewer k-points, on the structure relaxed from parallel spins. With the full k-points, and relaxed only where that promised a gain, this state lies 4.1 meV per Cu below parallel spins. Relaxing this order promised next to no gain, so its structure is the one to which the parallel start relaxed. The list leaves out further states, from −3.9 up.", "The electrons with a U may settle in several states, and this is the lowest that a search found in this cell."]}}